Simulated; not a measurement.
{"material": "amorphous Hf₀.₆La₀.₄O₁.₈ on GaN", "family": "amorphous insulators on GaN and silicon carbide", "design": {"channel": "GaN", "host": "Hf", "guest": "La", "share": 0.4, "nitrogen": 0}, "what": "one cell of amorphous Hf₀.₆La₀.₄O₁.₈", "formula": "Hf21La14O63", "method": "Quenched from the melt with the learned potential PET-MAD, which also gave the vibrations, and relaxed with its cell in r²SCAN (our DFT code). The gap with vibrations is from one snapshot, so its difference from the gap at rest is noisy. A gap is at Γ. It passes over one filled level for every 20 anions, and up to as many empty ones that are spread over fewer than ten atoms. The optical permittivity is from r²SCAN in VASP.", "check_against_measurements": {"summary": "Barriers for holes were compared with 18 photoemission values from three groups, mostly of simple oxides on GaN. A change of insulator within one group's values was 0.63 eV off, against 1.03 eV for predicting no change, but among the metal oxides alone it was hardly better than predicting no change. Barriers for electrons failed the same check (1.6 eV off, no better than no change), and oxynitrides, the interface's own dipole and the other properties are unchecked.", "properties": {"barrier for holes": {"bar": "missed, with an error in a change of 0.63 eV, where 0.5 was allowed and predicting no change gives 1.03", "least_change_taken_as_resolved": "0.65 eV"}}, "failed": {"barrier for electrons": "an error in a change of 1.63 eV, against a bar of 0.50 and 1.60 for predicting no change"}}, "known_limit": "Against 12 measured cases on GaN and SiC, ten of this method's conduction edges were within about 0.8 eV, as often high as low. MgO's was about 3 eV too low, and that of an oxide of Al and Ti 1.5 eV too high. So a change in the barrier for electrons between insulators was no better than predicting none.", "caveats": ["By our own rule, a cell is partly crystallised if its cations' strongest Bragg peak is over half a perfect crystal's. Glassy ones have 0.15 to 0.4 of it, and some lie between.", "The hybrid's gaps of these glasses can miss those of real films by about 2 eV either way. Silica's is 9.9 eV against a measured 8.9 (Afanas'ev and Stesmans, 2000), and MgO's barriers on GaN are 2.3 eV for holes and 0.1 for electrons, against a measured 1.2 and 2.8 (Supardan and colleagues, 2019)."], "quench_ps": 14.1, "partly_crystallised": false, "density_g_cm3": 7.755, "optical_permittivity_zz": 4.044, "gap_ev": {"r2scan": 4.482, "hse06": 5.529, "dielectric_dependent_pbe0": 6.25, "dielectric_dependent_pbe0_with_vibrations": 6.001}, "cations": {"Hf": {"anions_around": 6.048, "median_bond_angstrom": 2.079}, "La": {"anions_around": 7.214, "median_bond_angstrom": 2.507}}, "largest_force_left_ev_angstrom": 0.045, "structure_from_learned_potential": {"lattice_angstrom": [[11.282, 0.0, 0.0], [0.0, 11.282, 0.0], [0.0, 0.0, 11.282]], "sites_fractional": [["O", 0.0837, 0.1273, 0.4739], ["Hf", 0.9065, 0.379, 0.299], ["Hf", 0.5112, 0.34, 0.6832], ["Hf", 0.6207, 0.4248, 0.1863], ["O", 0.2573, 0.2148, 0.3172], ["O", 0.0296, 0.1664, 0.0521], ["O", 0.9196, 0.2795, 0.4437], ["Hf", 0.1853, 0.9562, 0.9078], ["Hf", 0.9928, 0.578, 0.5459], ["La", 0.6762, 0.5946, 0.4844], ["O", 0.2544, 0.2573, 0.5736], ["O", 0.6771, 0.9654, 0.7926], ["Hf", 0.1325, 0.3008, 0.4509], ["La", 0.4939, 0.8013, 0.79], ["O", 0.5669, 0.3437, 0.04], ["O", 0.9995, 0.3138, 0.8616], ["O", 0.2605, 0.4433, 0.4105], ["O", 0.5081, 0.9381, 0.6175], ["Hf", 0.2169, 0.8104, 0.1848], ["O", 0.2052, 0.8016, 0.361], ["La", 0.0936, 0.6572, 0.9469], ["Hf", 0.1799, 0.1692, 0.1662], ["O", 0.1793, 0.9202, 0.6077], ["O", 0.8804, 0.8233, 0.242], ["O", 0.1289, 0.0027, 0.2415], ["La", 0.4319, 0.215, 0.4025], ["O", 0.2613, 0.0477, 0.0479], ["O", 0.4691, 0.6334, 0.4358], ["O", 0.0231, 0.6887, 0.7064], ["Hf", 0.6671, 0.2693, 0.9121], ["O", 0.9701, 0.4568, 0.1241], ["O", 0.874, 0.6951, 0.4701], ["La", 0.5014, 0.7127, 0.1294], ["O", 0.7082, 0.0427, 0.1415], ["O", 0.1699, 0.6305, 0.5382], ["O", 0.2219, 0.7922, 0.8377], ["Hf", 0.9074, 0.0869, 0.5024], ["O", 0.9192, 0.1424, 0.6773], ["O", 0.5459, 0.8606, 0.9882], ["O", 0.6148, 0.4052, 0.5595], ["O", 0.8461, 0.0411, 0.3349], ["La", 0.8135, 0.3293, 0.6295], ["O", 0.6601, 0.2169, 0.7407], ["O", 0.011, 0.5078, 0.3734], ["O", 0.5135, 0.6247, 0.9292], ["Hf", 0.6923, 0.5688, 0.9022], ["O", 0.3598, 0.9989, 0.846], ["O", 0.9847, 0.9221, 0.4721], ["Hf", 0.9803, 0.1331, 0.8393], ["O", 0.8179, 0.1644, 0.9378], ["O", 0.0791, 0.6699, 0.1661], ["La", 0.9258, 0.984, 0.1297], ["O", 0.5978, 0.284, 0.2942], ["O", 0.8632, 0.6454, 0.9317], ["O", 0.3877, 0.274, 0.8246], ["O", 0.8365, 0.5214, 0.61], ["O", 0.5989, 0.4241, 0.8197], ["O", 0.2952, 0.664, 0.102], ["Hf", 0.1537, 0.9624, 0.4197], ["O", 0.3868, 0.8559, 0.2146], ["O", 0.679, 0.6918, 0.7687], ["O", 0.56, 0.049, 0.3607], ["O", 0.4675, 0.5016, 0.1871], ["O", 0.68, 0.5779, 0.0861], ["Hf", 0.8243, 0.8505, 0.4074], ["La", 0.4597, 0.8638, 0.4154], ["Hf", 0.6956, 0.1309, 0.2935], ["La", 0.866, 0.6451, 0.1564], ["O", 0.5546, 0.1282, 0.9604], ["Hf", 0.1867, 0.7601, 0.6641], ["La", 0.3971, 0.4619, 0.9756], ["O", 0.1635, 0.1306, 0.8221], ["Hf", 0.3375, 0.5643, 0.5247], ["O", 0.6599, 0.7848, 0.3817], ["Hf", 0.3797, 0.1485, 0.952], ["O", 0.7327, 0.1617, 0.5068], ["Hf", 0.6425, 0.0547, 0.6336], ["O", 0.4927, 0.1779, 0.6008], ["O", 0.8143, 0.8839, 0.9841], ["Hf", 0.9207, 0.3166, 0.028], ["O", 0.0721, 0.3041, 0.2592], ["O", 0.3775, 0.4571, 0.6585], ["O", 0.3581, 0.7141, 0.6418], ["O", 0.7591, 0.4931, 0.3014], ["O", 0.7782, 0.9471, 0.5664], ["O", 0.2958, 0.2723, 0.0641], ["La", 0.1768, 0.5058, 0.2304], ["O", 0.7861, 0.4028, 0.944], ["O", 0.0602, 0.407, 0.5915], ["O", 0.0099, 0.9577, 0.8538], ["La", 0.1824, 0.3546, 0.755], ["La", 0.8471, 0.8137, 0.7834], ["Hf", 0.6668, 0.9804, 0.9768], ["O", 0.2076, 0.5008, 0.8992], ["O", 0.8143, 0.2758, 0.1791], ["O", 0.3237, 0.0211, 0.4492], ["O", 0.1145, 0.8606, 0.0412], ["La", 0.3154, 0.074, 0.6517]]}, "structure_after_r2scan": {"lattice_angstrom": [[11.232, 0.065, -0.022], [0.065, 11.412, 0.001], [-0.022, 0.001, 11.195]], "sites_fractional": [["O", 0.0812, 0.13, 0.4734], ["Hf", 0.9046, 0.3793, 0.3], ["Hf", 0.5122, 0.3403, 0.6833], ["Hf", 0.6261, 0.4206, 0.1898], ["O", 0.2518, 0.2142, 0.3142], ["O", 0.0265, 0.171, 0.0496], ["O", 0.9124, 0.2786, 0.4416], ["Hf", 0.1885, 0.9507, 0.9069], ["Hf", 0.994, 0.5767, 0.5474], ["La", 0.6771, 0.597, 0.4923], ["O", 0.2546, 0.2579, 0.5694], ["O", 0.672, 0.9674, 0.7966], ["Hf", 0.1303, 0.3014, 0.4484], ["La", 0.4917, 0.8027, 0.7923], ["O", 0.573, 0.3394, 0.0445], ["O", 0.0011, 0.3135, 0.8524], ["O", 0.262, 0.4407, 0.4062], ["O", 0.5066, 0.9409, 0.6192], ["Hf", 0.2143, 0.8037, 0.1897], ["O", 0.2099, 0.8063, 0.3698], ["La", 0.0962, 0.6551, 0.9439], ["Hf", 0.1769, 0.1676, 0.1617], ["O", 0.1814, 0.9217, 0.6101], ["O", 0.8716, 0.8249, 0.2415], ["O", 0.1251, 0.0027, 0.2402], ["La", 0.4258, 0.2182, 0.4024], ["O", 0.2596, 0.0461, 0.0471], ["O", 0.47, 0.6284, 0.427], ["O", 0.0263, 0.6903, 0.7079], ["Hf", 0.669, 0.2666, 0.9138], ["O", 0.982, 0.465, 0.1101], ["O", 0.8782, 0.694, 0.4682], ["La", 0.5001, 0.7045, 0.1321], ["O", 0.7066, 0.0527, 0.1425], ["O", 0.1705, 0.6266, 0.5384], ["O", 0.2286, 0.7883, 0.8344], ["Hf", 0.9067, 0.086, 0.5048], ["O", 0.9207, 0.1419, 0.679], ["O", 0.5477, 0.8574, 0.9949], ["O", 0.6199, 0.4075, 0.5649], ["O", 0.8449, 0.0393, 0.336], ["La", 0.8182, 0.3308, 0.6349], ["O", 0.6605, 0.2184, 0.7405], ["O", 0.011, 0.5032, 0.373], ["O", 0.5154, 0.6261, 0.929], ["Hf", 0.6944, 0.5689, 0.9002], ["O", 0.3625, 0.9937, 0.8457], ["O", 0.9854, 0.9234, 0.475], ["Hf", 0.9841, 0.1333, 0.8422], ["O", 0.8214, 0.1675, 0.9359], ["O", 0.08, 0.6719, 0.1774], ["La", 0.9208, 0.9878, 0.1321], ["O", 0.5989, 0.2824, 0.2996], ["O", 0.8612, 0.6499, 0.933], ["O", 0.3853, 0.2725, 0.8204], ["O", 0.8398, 0.5233, 0.6174], ["O", 0.5886, 0.4224, 0.8264], ["O", 0.2928, 0.6576, 0.1039], ["Hf", 0.1529, 0.9668, 0.4195], ["O", 0.3856, 0.8472, 0.2161], ["O", 0.6783, 0.6921, 0.7644], ["O", 0.5539, 0.0466, 0.3624], ["O", 0.4689, 0.4958, 0.1837], ["O", 0.6844, 0.5704, 0.0856], ["Hf", 0.8251, 0.8498, 0.4114], ["La", 0.4537, 0.8602, 0.4208], ["Hf", 0.6889, 0.1275, 0.3043], ["La", 0.8684, 0.6447, 0.1624], ["O", 0.55, 0.1293, 0.9577], ["Hf", 0.1892, 0.7609, 0.6597], ["La", 0.4046, 0.4585, 0.9728], ["O", 0.1701, 0.1301, 0.827], ["Hf", 0.339, 0.563, 0.5193], ["O", 0.6587, 0.7882, 0.3966], ["Hf", 0.3736, 0.1475, 0.9475], ["O", 0.7304, 0.1583, 0.5058], ["Hf", 0.6409, 0.0553, 0.6356], ["O", 0.4929, 0.1796, 0.5997], ["O", 0.8135, 0.891, 0.9842], ["Hf", 0.924, 0.3268, 0.0202], ["O", 0.0665, 0.3033, 0.254], ["O", 0.3776, 0.4566, 0.6533], ["O", 0.362, 0.7171, 0.6307], ["O", 0.7585, 0.4964, 0.3079], ["O", 0.7797, 0.9477, 0.5722], ["O", 0.2934, 0.2696, 0.0621], ["La", 0.18, 0.4999, 0.2217], ["O", 0.7897, 0.4039, 0.9233], ["O", 0.0573, 0.4044, 0.5902], ["O", 0.0133, 0.9591, 0.8541], ["La", 0.184, 0.3543, 0.7537], ["La", 0.8448, 0.8169, 0.7868], ["Hf", 0.6606, 0.9813, 0.9813], ["O", 0.2102, 0.4993, 0.8991], ["O", 0.8087, 0.3014, 0.1651], ["O", 0.3215, 0.0244, 0.4482], ["O", 0.1201, 0.8549, 0.0403], ["La", 0.316, 0.0749, 0.6514]]}, "run_times": ["r²SCAN and HSE06 on the channel's crystal in our DFT code (4 atoms): 11 s on 16 vCPUs (Intel Xeon).", "melt, quench and vibrations of the glass with PET-MAD, 6 runs (98 atoms): 1,473 to 1,861 s each on 4 vCPUs (AMD EPYC).", "r²SCAN relaxation of the glass in our DFT code, 6 runs (98 atoms): 194 to 507 s each on 16 vCPUs (AMD EPYC, Intel Xeon).", "levels of the glass in our DFT code, once with HSE06 and twice with dielectric-dependent PBE0, 6 runs (98 atoms): 481 to 1,260 s each on 16 vCPUs (AMD EPYC, Intel Xeon).", "melt and quench of the insulator on the channel with PET-MAD, 10 runs (275 atoms): 713 to 2,012 s each on 16 vCPUs (AMD EPYC, Intel Xeon).", "r²SCAN relaxation of the stack in our DFT code, 10 runs (365 atoms): 446 to 1,000 s each on 16 vCPUs (AMD EPYC, Intel Xeon)."]}